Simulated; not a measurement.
{"series": "Core levels of the products of the adsorption of the compounds MI4 on bare monoclinic HfO₂(-111)", "what_changes": "the central atom M", "about": "These values are gathered from the members' own records, and the series may have further members that aren't given here. A pair of members is compared in the methods that have both. The methods disagree on it if two put it in opposite orders, each by more than any stated margin, and it's otherwise too close to tell if one is within that margin. Signs are counted likewise. A percentage is null where the mean size is within the margin. Agreement between methods doesn't show that they're right.", "quantities": [{"quantity": "shift of the named atom's line from the free molecule's, in eV", "methods_and_checks": ["Plane-wave PAW DFT in VASP 6.6.1, as the difference of total energies with and without a core hole, corrected on a surface for the hole's periodic images. Each functional takes the same structure, which r²SCAN+rVV10 in our DFT code relaxed, mostly from a learned potential's proposal. Each element's binding energies are tied to one measured line, so the functionals' agreement on their size shows little, and it's their changes between members that test them. The runs have a frozen core, and on our test molecules r²SCAN's 2p shifts of Al, Si, P and S were on average 6 to 7% larger than all-electron PySCF's, by up to 0.6 eV, and some metals' were off by as large a share or more. A small shift whose initial- and final-state parts nearly cancel can be off by a larger one. A member with unlike atoms of an element gives the sort that its note names. Unless the quantity names an element, that atom can be of another element from one member to the next, as the one that binds comes first. Outside metals each face has its own zero, its vacuum level, so a change of binding energy between faces includes that of their potentials, and spectra wouldn't show it as it stands. Members can differ in their site and coverage, and their own records have the known errors."], "members": [{"member": "SiI4", "note": "2p3/2 of Si in I3Si, bonded to 3 I, and to O of the surface; counted from free SiI4's Si bonded to 4 I; its sort is unchecked against measurements", "r²SCAN": -0.69, "HSE06": -0.67, "PBEsol": -0.74}, {"member": "TiI4", "note": "Its energy was slow to settle, probably as electrons drifted into a level that the hole pulls down, so every functional's value may include some or all of that transfer.", "HSE06": -0.67, "PBEsol": -0.86}]}, {"quantity": "I 3d5/2 binding energy from the clean face's vacuum level, in eV", "methods_and_checks": ["Plane-wave PAW DFT in VASP 6.6.1, as the difference of total energies with and without a core hole, corrected on a surface for the hole's periodic images. Each functional takes the same structure, which r²SCAN+rVV10 in our DFT code relaxed, mostly from a learned potential's proposal. Each element's binding energies are tied to one measured line, so the functionals' agreement on their size shows little, and it's their changes between members that test them. The runs have a frozen core, and on our test molecules r²SCAN's 2p shifts of Al, Si, P and S were on average 6 to 7% larger than all-electron PySCF's, by up to 0.6 eV, and some metals' were off by as large a share or more. A small shift whose initial- and final-state parts nearly cancel can be off by a larger one. A member with unlike atoms of an element gives the sort that its note names. Unless the quantity names an element, that atom can be of another element from one member to the next, as the one that binds comes first. Outside metals each face has its own zero, its vacuum level, so a change of binding energy between faces includes that of their potentials, and spectra wouldn't show it as it stands. Members can differ in their site and coverage, and their own records have the known errors."], "members": [{"member": "SiI4", "note": "3d5/2 of I, bonded to 2 Hf of the surface; its sort is unchecked against measurements", "r²SCAN": 623.95, "HSE06": 623.97, "PBEsol": 624.04}, {"member": "TiI4", "note": "3d5/2 of I, bonded to 2 Hf of the surface; its sort is unchecked against measurements", "r²SCAN": 624.04, "HSE06": 624.07, "PBEsol": 624.13}], "agreement": {"margin": 0.1, "all methods": {"on_each_member's_sign": {"agree": 2, "disagree": 0}, "on_each_pair's_order": {"agree": 0, "disagree": 0, "too_close_to_tell": 1}}, "HSE06 against r²SCAN": {"on_each_member's_sign": {"agree": 2, "disagree": 0}, "on_each_pair's_order": {"agree": 0, "disagree": 0, "too_close_to_tell": 1}, "mean_difference": 0.025, "mean_absolute_difference_as_percent_of_the_mean_size": 0.0, "mean_absolute_difference_in_changes_between_members_as_percent_of_their_mean_size": null}, "PBEsol against r²SCAN": {"on_each_member's_sign": {"agree": 2, "disagree": 0}, "on_each_pair's_order": {"agree": 0, "disagree": 0, "too_close_to_tell": 1}, "mean_difference": 0.09, "mean_absolute_difference_as_percent_of_the_mean_size": 0.0, "mean_absolute_difference_in_changes_between_members_as_percent_of_their_mean_size": null}}}, {"quantity": "shift from the substrate's own line, of a surface atom that the species has changed, in eV", "methods_and_checks": ["Plane-wave PAW DFT in VASP 6.6.1, as the difference of total energies with and without a core hole, corrected on a surface for the hole's periodic images. Each functional takes the same structure, which r²SCAN+rVV10 in our DFT code relaxed, mostly from a learned potential's proposal. Each element's binding energies are tied to one measured line, so the functionals' agreement on their size shows little, and it's their changes between members that test them. The runs have a frozen core, and on our test molecules r²SCAN's 2p shifts of Al, Si, P and S were on average 6 to 7% larger than all-electron PySCF's, by up to 0.6 eV, and some metals' were off by as large a share or more. A small shift whose initial- and final-state parts nearly cancel can be off by a larger one. A member with unlike atoms of an element gives the sort that its note names. Unless the quantity names an element, that atom can be of another element from one member to the next, as the one that binds comes first. Outside metals each face has its own zero, its vacuum level, so a change of binding energy between faces includes that of their potentials, and spectra wouldn't show it as it stands. Members can differ in their site and coverage, and their own records have the known errors."], "members": [{"member": "SiI4", "note": "4f7/2 of surface Hf bonded to 6 O, and to I of the species; its sort is unchecked against measurements", "r²SCAN": -0.07, "HSE06": -0.06, "PBEsol": -0.08}, {"member": "TiI4", "note": "4f7/2 of surface Hf bonded to 6 O, and to I of the species; its sort is unchecked against measurements", "r²SCAN": 0.15, "HSE06": 0.18, "PBEsol": 0.13}], "agreement": {"margin": 0.1, "all methods": {"on_each_member's_sign": {"agree": 1, "disagree": 0, "too_close_to_tell": 1}, "on_each_pair's_order": {"agree": 1, "disagree": 0}}, "HSE06 against r²SCAN": {"on_each_member's_sign": {"agree": 1, "disagree": 0, "too_close_to_tell": 1}, "on_each_pair's_order": {"agree": 1, "disagree": 0}, "mean_difference": 0.02, "mean_absolute_difference_as_percent_of_the_mean_size": 18.2, "mean_absolute_difference_in_changes_between_members_as_percent_of_their_mean_size": 9.1}, "PBEsol against r²SCAN": {"on_each_member's_sign": {"agree": 1, "disagree": 0, "too_close_to_tell": 1}, "on_each_pair's_order": {"agree": 1, "disagree": 0}, "mean_difference": -0.015, "mean_absolute_difference_as_percent_of_the_mean_size": 13.6, "mean_absolute_difference_in_changes_between_members_as_percent_of_their_mean_size": 4.5}}}]}